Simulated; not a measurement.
{"formula": "KAsBrF3", "space_group": "P-1", "property": "spin–orbit splittings at the band edges", "method": {"name": "r²SCAN with spin–orbit coupling", "program": "dft", "known_error": "In our tests on 11 semiconductors with no atom heavier than tellurium, r²SCAN's split-off energies were typically 5% under the measured ones (in Carrier and Wei, arXiv:cond-mat/0403409), while its gaps are usually too narrow, and its spin splittings have had only one test against measurement (Sakano et al., arXiv:1205.3005)."}, "notes": ["The bands, and so the gap, were made self-consistent with spin–orbit coupling, with no atom moved.", "The crystal has an inversion, which with time reversal keeps every level twofold, so no band's spins are split.", "Coordinates of k are in the reciprocal axes of the conventional cell.", "The remaining notes are on the crystal's structure and ground state.", "The gap of a halide in r²SCAN is typically 25 to 35% too narrow, by our tests."], "values": {"r²SCAN_gap_without_the_coupling_eV": 4.45, "r²SCAN_gap_with_the_coupling_eV": 4.38, "valence_top_at": "zone-boundary point k = (0, 0, 0.5)", "conduction_bottom_at": "zone-boundary point k = (0, 0.5, −0.5)", "valence_spin_splitting_meV": 0, "valence_spin_splitting_coefficient_α_eV_Å": 0, "conduction_spin_splitting_meV": 0, "conduction_spin_splitting_coefficient_α_eV_Å": 0}, "structure": {"cell": {"a": 4.582, "b": 7.473, "c": 8.328, "alpha": 111.59, "beta": 99.81, "gamma": 105.77}, "sites": [["K", "2i", 0.025, 0.3379, 0.1757], ["As", "2i", 0.3247, 0.1632, 0.7186], ["Br", "2i", 0.4438, 0.7702, 0.5845], ["F", "2i", 0.2656, 0.1299, 0.9148], ["F", "2i", 0.2609, 0.7382, 0.1764], ["F", "2i", 0.3433, 0.425, 0.8115]], "relaxed_in": "r²SCAN", "starting_structure": "a calculated one from the Open Quantum Materials Database"}, "ground_state": {"method": "r²SCAN", "program": "dft", "energy_above_hull_meV_per_atom": 0, "magnetic_order": "none"}, "notes_on_the_results": {"notes": ["Without the coupling, neither edge is a threefold level that lies clear of the other bands, so no split-off energy is given."]}, "run_times": {"this_property": ["r²SCAN+SOC single point with band energies (12 atoms, 45 k-points, with a search for the band edges over many further k-points): 12 s on 16 vCPUs (Intel Xeon)."]}}